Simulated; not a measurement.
{"material": "amorphous Si₇₉Ca₁₅Al₆ oxynitride with 23% N", "family": "silicate glasses and oxynitrides", "design": {"base": "Si", "second": "Ca", "second_percent": 15, "third": "Al", "third_percent": 6, "fourth": null, "fourth_percent": 0, "nitrogen": 23}, "nominal_atomic_percent": {"Al": 2.28, "Ca": 5.7, "N": 14.26, "O": 47.75, "Si": 30.01}, "method": "One cell of this glass, which learned potentials quenched from the melt and DFT then relaxed. One cell's values scatter about the glass's. Springs kept the hot anions from pairing. So fast a quench leaves more disorder than a real glass has, and the composition may really crystallise or unmix. VASP then calculated the cells in r²SCAN+rVV10 at one k-point, without spin. A cell counts as relaxed if no force is over 0.15 eV/Å. A learned potential proposes how the ions follow a strain or a field, and directions in which it slides are pinned. That can leave one cell's modulus a fifth too high. The moduli are Voigt's averages, an upper bound. Neighbours are counted within 1.32 times the cation's usual distance to its three nearest anions, and their means are over the cations. The mean bond length averages each kind of bond's median. The formation energy is from the elements' crystals and molecules, whose runs had their own cutoff and k-meshes, with no correction. The electrons' responses are plain r²SCAN's. The spectrum is of independent electrons on a finer mesh, with the empty bands raised by HSE06's shift. Tauc's line is fitted where α is 30,000 to 200,000 per cm, and no gap is given where it ends well below the cells' lowest transitions. The index is at 633 nm, from ε∞ in a finite field, with that spectrum's dispersion.", "check_against_measurements": {"summary": "Against measurements on dense films and bulk glasses of oxides and oxynitrides, this method's mean error, and its root-mean-square error in a change, were: density 1% low and 5% (45 cases); Young's modulus 18% low and 21% (29 cases); index 1% high and 3% (34 cases); dielectric constant κ 3% low and 37% (76 cases); Tauc gap 13% low and 23% (31 cases, and 1 with no value). Over amorphous materials of all sorts, they were 1% high and 2% for 50 bond lengths, and 1% high and 13% for 53 coordination numbers. No formation energy or thermal conductivity was compared.", "properties": {"density": {"bar": "met", "least_change_taken_as_resolved": "12%"}, "Young's modulus": {"bar": "missed, with an error in a change of 21% (23% among films), against a bar of 11% and 64% for predicting no change", "least_change_taken_as_resolved": "26%"}, "refractive index": {"bar": "missed, with an error in a change of 4.1% among films, against a bar of 3.5% and 19% for predicting no change", "least_change_taken_as_resolved": "7%"}, "dielectric constant κ": {"bar": "missed, with an error in a change of 37% (45% among films), against a bar of 15% and 90% for predicting no change", "least_change_taken_as_resolved": "57%"}, "Tauc gap": {"bar": "missed, with an error in a change of 23%, against a bar of 9% and 39% for predicting no change", "least_change_taken_as_resolved": "26%"}, "mean bond length": {"bar": "missed, with an error in a change of 2.7% among films, against a bar of 2% and 22% for predicting no change", "least_change_taken_as_resolved": "4%"}, "mean coordination number": {"bar": "missed, with an error in a change of 13% (15% among films), against a bar of 10% and 69% for predicting no change", "least_change_taken_as_resolved": "17%"}}}, "atoms_in_the_cell": {"Al": 2, "Ca": 6, "N": 14, "O": 48, "Si": 30}, "density_g_per_cm3": 2.342, "youngs_modulus_gpa": 64.273, "mean_coordination": 4.184, "mean_bond_length_angstrom": 1.798, "formation_energy_ev_per_atom": -2.551, "bulk_modulus_gpa": 41.26, "shear_modulus_gpa": 25.909, "failures": [], "structure_from_the_learned_potential": {"cubic_cell_side_angstrom": 11.413, "positions_angstrom": {"Al": [[5.506, 4.094, 10.81], [6.901, 1.773, 6.441]], "Ca": [[5.988, 9.945, 11.385], [0.614, 11.119, 5.228], [2.231, 1.959, 2.805], [4.559, 7.589, 9.538], [2.177, 5.754, 1.322], [4.537, 1.575, 8.743]], "N": [[10.408, 10.212, 6.552], [3.361, 0.013, 4.311], [8.184, 7.327, 6.269], [8.124, 0.548, 7.036], [6.69, 2.818, 0.059], [4.115, 5.603, 11.242], [10.933, 8.421, 8.956], [7.691, 5.281, 7.589], [1.018, 9.455, 11.151], [2.255, 7.8, 9.133], [1.292, 6.569, 3.422], [5.446, 6.765, 4.985], [6.887, 8.154, 3.61], [8.009, 5.377, 4.671]], "O": [[5.862, 0.532, 10.15], [9.674, 10.837, 9.056], [10.083, 3.882, 9.424], [8.16, 10.268, 2.472], [10.558, 6.132, 10.561], [10.301, 1.723, 7.963], [0.743, 2.281, 9.769], [8.061, 9.987, 5.166], [0.595, 3.619, 7.541], [2.293, 4.163, 2.882], [6.192, 7.814, 8.176], [2.335, 8.116, 1.573], [5.342, 0.856, 6.103], [11.098, 3.684, 0.404], [11.263, 8.637, 2.105], [4.799, 6.691, 2.284], [9.661, 0.536, 4.771], [5.906, 4.912, 9.345], [7.187, 2.746, 5.043], [8.78, 4.606, 0.34], [1.807, 4.375, 10.925], [3.812, 9.479, 11.024], [0.305, 1.441, 3.728], [10.158, 5.144, 6.47], [2.899, 5.247, 8.705], [1.643, 9.375, 3.834], [0.953, 10.299, 8.462], [9.588, 3.155, 4.113], [1.031, 6.187, 7.095], [9.773, 8.437, 11.336], [2.844, 10.564, 1.799], [5.896, 7.733, 0.075], [10.259, 10.758, 0.921], [7.544, 3.672, 2.581], [9.344, 1.309, 2.316], [7.738, 0.262, 0.452], [4.035, 3.245, 10.102], [0.828, 4.416, 5.079], [3.23, 5.297, 5.018], [4.216, 8.921, 3.53], [3.566, 6.978, 6.977], [8.278, 1.557, 9.646], [6.042, 10.866, 3.858], [6.298, 2.77, 7.78], [1.8, 1.951, 0.749], [6.362, 5.161, 0.794], [8.54, 7.318, 9.186], [5.085, 4.787, 6.804]], "Si": [[4.335, 5.95, 5.969], [10.122, 4.598, 10.878], [3.199, 4.662, 10.161], [9.922, 7.538, 9.968], [1.889, 5.163, 4.09], [8.92, 11.378, 1.548], [7.542, 7.064, 7.906], [10.942, 9.31, 0.641], [9.056, 10.991, 5.963], [10.741, 9.944, 8.154], [1.195, 8.064, 2.843], [11.128, 2.893, 8.674], [9.045, 0.798, 8.448], [7.121, 1.355, 10.76], [2.309, 6.622, 7.981], [1.03, 2.929, 11.241], [7.18, 6.945, 4.903], [10.136, 1.681, 3.712], [7.483, 3.962, 1.02], [5.216, 7.643, 3.544], [1.104, 8.935, 9.454], [8.053, 3.752, 4.116], [5.3, 6.43, 0.748], [7.341, 9.78, 3.771], [4.916, 0.085, 4.792], [2.541, 9.443, 0.566], [8.672, 5.642, 6.244], [0.317, 4.854, 6.529], [3.065, 10.055, 3.339], [6.277, 4.426, 7.867]]}}, "structure_relaxed_by_dft": {"cubic_cell_side_angstrom": 11.421, "positions_angstrom": {"Al": [[5.523, 4.091, 10.808], [6.91, 1.797, 6.452]], "Ca": [[5.968, 9.943, 11.41], [0.552, 11.03, 5.147], [2.223, 1.933, 2.826], [4.576, 7.557, 9.546], [2.173, 5.692, 1.336], [4.589, 1.533, 8.732]], "N": [[10.383, 10.221, 6.549], [3.345, 11.389, 4.321], [8.201, 7.342, 6.264], [8.108, 0.551, 7.06], [6.691, 2.809, 0.074], [4.11, 5.593, 11.256], [10.94, 8.428, 8.95], [7.715, 5.294, 7.578], [1.013, 9.445, 11.148], [2.284, 7.859, 9.102], [1.277, 6.529, 3.423], [5.482, 6.77, 4.979], [6.898, 8.172, 3.59], [8.049, 5.406, 4.65]], "O": [[5.864, 0.52, 10.19], [9.699, 10.866, 9.057], [10.045, 3.91, 9.487], [8.209, 10.296, 2.508], [10.545, 6.172, 10.601], [10.266, 1.779, 7.962], [0.653, 2.266, 9.822], [8.016, 10.01, 5.187], [0.568, 3.689, 7.634], [2.3, 4.131, 2.903], [6.175, 7.791, 8.145], [2.321, 8.064, 1.55], [5.367, 0.878, 6.066], [11.136, 3.749, 0.442], [11.268, 8.606, 2.078], [4.805, 6.678, 2.287], [9.631, 0.539, 4.767], [5.948, 4.942, 9.369], [7.232, 2.792, 5.084], [8.787, 4.614, 0.396], [1.822, 4.355, 10.884], [3.82, 9.434, 11.045], [0.293, 1.41, 3.73], [10.184, 5.171, 6.46], [2.933, 5.308, 8.706], [1.636, 9.33, 3.813], [0.945, 10.312, 8.451], [9.617, 3.176, 4.11], [1.049, 6.224, 7.09], [9.757, 8.491, 11.319], [2.823, 10.524, 1.792], [5.907, 7.72, 0.077], [10.296, 10.779, 0.955], [7.518, 3.659, 2.602], [9.349, 1.335, 2.312], [7.754, 0.248, 0.465], [4.072, 3.257, 10.052], [0.885, 4.384, 5.142], [3.267, 5.303, 5.0], [4.21, 8.895, 3.513], [3.582, 7.003, 6.942], [8.28, 1.555, 9.671], [6.029, 10.87, 3.823], [6.306, 2.783, 7.802], [1.805, 1.971, 0.764], [6.353, 5.146, 0.797], [8.531, 7.339, 9.186], [5.107, 4.81, 6.827]], "Si": [[4.368, 5.957, 5.962], [10.123, 4.638, 10.934], [3.219, 4.665, 10.139], [9.913, 7.567, 9.967], [1.906, 5.142, 4.11], [8.942, 11.395, 1.558], [7.551, 7.077, 7.894], [10.95, 9.323, 0.631], [9.028, 11.007, 5.975], [10.741, 9.954, 8.146], [1.184, 8.023, 2.821], [11.081, 2.923, 8.722], [9.04, 0.811, 8.455], [7.13, 1.342, 10.789], [2.334, 6.672, 7.961], [1.02, 2.94, 11.261], [7.214, 6.969, 4.887], [10.133, 1.686, 3.719], [7.478, 3.956, 1.041], [5.234, 7.638, 3.538], [1.101, 8.953, 9.442], [8.08, 3.775, 4.12], [5.3, 6.418, 0.75], [7.339, 9.802, 3.771], [4.912, 0.09, 4.776], [2.531, 9.407, 0.556], [8.694, 5.66, 6.234], [0.33, 4.878, 6.56], [3.06, 10.028, 3.336], [6.305, 4.443, 7.885]]}}, "run_times": ["melt and quench on the learned potential PET-MAD-S 1.6 (with VASP's single points, to correct its pressure), 6 runs (100 to 103 atoms): 5,141 to 6,643 s each on 4 vCPUs (AMD EPYC, Intel Xeon).", "r²SCAN+rVV10 relaxation in VASP, 6 runs (100 to 103 atoms): 219 to 1,248 s each on 16 vCPUs (AMD EPYC, Intel Xeon).", "r²SCAN response to a field in VASP, 4 runs (100 atoms): 881 to 1,509 s each on 16 vCPUs (AMD EPYC, Intel Xeon).", "r²SCAN+rVV10 force constants in VASP, 4 runs (100 atoms): 496 to 517 s each on 16 vCPUs (AMD EPYC, Intel Xeon).", "r²SCAN+rVV10 elastic constants in VASP, 6 runs (100 to 103 atoms): 678 to 1,760 s each on 16 vCPUs (AMD EPYC, Intel Xeon).", "HSE06 levels in VASP, 4 runs (100 atoms): 138 to 227 s each on 16 vCPUs (AMD EPYC, Intel Xeon).", "r²SCAN optical spectrum in VASP, 4 runs (100 atoms): 546 to 770 s each on 16 vCPUs (AMD EPYC).", "r²SCAN response to a field in VASP (again, by damped steps, as the Born charges had missed their sum rule), 2 runs (100 atoms): 1,674 to 3,768 s each on 16 vCPUs (AMD EPYC)."]}